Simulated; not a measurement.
{"formula": "Ca2InCl5", "space_group": "Cmcm", "property": "orbital make-up of the electronic states", "method": {"name": "r²SCAN+rVV10, with Löwdin's projections of the states", "program": "our DFT code", "known_error": "In our tests on 61 crystals, our DFT code and VASP agreed within 0.05 eV on a centre and 1 point on a share nine times in ten, but another choice of orbitals often changes a share by 10 to 60% of itself, and typically moves a centre by 0.1 eV, or by 0.3 for an early metal's d and 0.7 for a metal's p."}, "notes": ["Our DFT code projects the states on free atoms' orbitals, made orthogonal by Löwdin's method, and our own script averages over energy, so counts and shares are approximate.", "A shell's centre is the mean energy of the middle 80% of its filled states, over all its element's atoms, and its marks are the means around their 10% and 90% points. Its count includes its share of the bonds, so a formally empty shell has one too.", "Energies are from the valence-band top, and states are counted down to −17 eV. A shell may have gaps between its marks, so its centre is a mean and needn't be a level. Weight in a distant band can pull a mark far out, and the centre too.", "The shares of the highest filled and the lowest empty state are means over any states that are degenerate with them. Those within 0.3 eV can differ, since a flatter band nearby can outweigh that state.", "The rest of the states lies in shells that aren't named, such as most elements' outer s, or in no orbital, as between the atoms. Most metals' empty p shells aren't projected on, so their neighbours' counts and shares take in part of that weight.", "The empty d shell of Ca is projected on for the shares, and not for the counts.", "The d shell of Ca is wide enough to take in part of the neighbours' states, so its weight in the filled states can be too high.", "These states are calculated without spin–orbit coupling, which would split In 5p.", "The remaining notes are on the crystal's structure and ground state.", "The gap of a halide in r²SCAN+rVV10 is typically 25 to 35% too narrow, by our tests."], "values": {"filled_shells": {"In 5s": {"electrons_per_atom": 1.9, "centre_eV": -1.88, "lower_mark_eV": -4.3, "upper_mark_eV": -0.1}, "In 5p": {"electrons_per_atom": 0.8, "centre_eV": null, "lower_mark_eV": null, "upper_mark_eV": -1.4}, "Cl 3p": {"electrons_per_atom": 5.7, "centre_eV": -2.62, "lower_mark_eV": -3.7, "upper_mark_eV": -1.8}}, "shares_within_0.3_eV_of_the_valence_band_top_percent": {"In 5s": 53, "Cl 3p": 42, "In 5p": 3, "Ca 3d": 1, "the rest": 1}, "shares_within_0.3_eV_of_the_conduction_band_bottom_percent": {"In 5p": 73, "Ca 3d": 11, "Cl 3p": 4, "the rest": 11}, "shares_of_the_highest_filled_state_percent": {"In 5s": 53, "Cl 3p": 42, "In 5p": 4, "the rest": 1}, "shares_of_the_lowest_empty_state_percent": {"In 5p": 77, "Ca 3d": 4, "Cl 3p": 3, "the rest": 16}}, "structure": {"cell": {"a": 5.421, "b": 12.534, "c": 13.43}, "sites": [["Ca", "8f", 0, 0.1468, 0.0609], ["In", "4c", 0, 0.4593, 0.25], ["Cl", "4c", 0, 0.2271, 0.25], ["Cl", "8f", 0, 0.0566, 0.623], ["Cl", "8f", 0, 0.3412, 0.5354]], "relaxed_in": "r²SCAN+rVV10", "starting_structure": "a calculated one from the Alexandria database"}, "ground_state": {"method": "r²SCAN+rVV10", "program": "our DFT code", "energy_above_hull_meV_per_atom": 34, "magnetic_order": "none"}, "notes_on_the_results": {"notes": ["Part of In 5p lies far down, among the s bands, which pull its lower mark down to −14.7 eV, and can pull its centre too, which comes out at −4.83 eV, so neither is given as a value."]}, "run_times": {"this_property": ["Our DFT code, r²SCAN+rVV10 single point with density of states, 2 runs (16 atoms, 75 k-points, 605-point k-mesh for the density of states): 29 to 43 s each on 16 vCPUs.", "Of these, the runs added for the analysis of the shells (methods run: r²SCAN+rVV10) used 7.7 vCPU-minutes.", "Of these, the runs added for the analysis of the band edges (methods run: r²SCAN+rVV10) used 11 vCPU-minutes.", "A calculation may also rest on runs that weren't added for it."]}}